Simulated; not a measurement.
{"material": "amorphous Al₃₉B₂₂Ca₂₀Si₁₉ oxide", "nominal_atomic_percent": {"Al": 15.63, "B": 8.82, "Ca": 8.02, "O": 59.92, "Si": 7.62}, "how_its_cells_were_made": "The learned potential PET-MAD-S 1.6 cooled 6 melts of about 98 atoms (starting temperature 3300 to 4400 K) at 91 to 120 K/ps, with its pressure corrected to DFT's, to 45% of their starting temperature, and then to 300 K in a few ps. VASP, in r²SCAN+rVV10 without spin, then relaxed each glass's atoms and volume at 0 K. Springs kept the hot anions from pairing. So fast a quench leaves more disorder than a real glass has, and the composition may really crystallise or unmix.", "cell": "Number 3 of 6. One cell's values scatter about the glass's.", "atoms_in_the_cell": {"Al": 15, "B": 9, "Ca": 8, "O": 60, "Si": 8}, "structure": {"method": "A learned potential's quench, last relaxed in r²SCAN+rVV10 by our DFT code.", "cubic_cell_side_angstrom": 10.676, "positions_angstrom": {"Al": [[5.26, 2.87, 6.0], [6.01, 4.24, 1.14], [4.93, 1.63, 0.17], [10.45, 0.43, 1.54], [5.17, 1.66, 3.12], [6.15, 7.29, 8.98], [3.38, 7.21, 4.56], [2.08, 1.28, 9.56], [9.51, 6.49, 7.57], [0.9, 8.29, 3.17], [1.26, 9.34, 0.24], [0.46, 3.23, 0.16], [4.4, 0.54, 7.97], [10.22, 3.02, 3.2], [3.41, 4.09, 3.9]], "B": [[7.63, 3.43, 2.47], [7.29, 8.03, 6.88], [7.21, 7.85, 0.97], [4.86, 8.89, 6.44], [4.66, 6.35, 2.75], [7.3, 0.11, 8.47], [5.29, 10.53, 4.55], [4.81, 5.15, 7.46], [3.49, 7.95, 10.19]], "Ca": [[3.38, 4.67, 9.96], [7.88, 4.53, 5.74], [3.55, 9.72, 2.42], [10.51, 10.37, 7.98], [2.28, 1.45, 5.82], [9.21, 6.14, 0.67], [2.01, 8.64, 6.57], [7.94, 9.46, 3.27]], "O": [[7.81, 4.34, 1.42], [3.4, 4.93, 7.57], [0.84, 0.35, 10.57], [6.27, 0.36, 3.68], [5.41, 5.73, 8.52], [9.35, 6.18, 5.72], [8.92, 4.82, 7.83], [9.52, 2.7, 6.73], [2.48, 4.23, 2.44], [10.56, 2.27, 1.58], [5.63, 9.59, 5.42], [4.19, 1.95, 6.95], [2.48, 3.78, 5.34], [4.06, 0.41, 4.3], [9.82, 0.19, 3.21], [1.23, 8.82, 8.93], [4.19, 7.73, 6.0], [8.91, 10.52, 0.9], [4.47, 7.67, 2.94], [1.41, 6.75, 2.51], [2.04, 6.33, 5.73], [6.1, 0.47, 8.11], [2.97, 8.91, 0.34], [4.24, 1.22, 1.72], [4.69, 2.93, 4.3], [10.01, 8.25, 4.04], [10.26, 8.14, 6.84], [0.23, 7.83, 0.27], [7.97, 7.45, 2.02], [6.98, 2.4, 6.09], [8.47, 3.16, 3.49], [3.94, 9.75, 7.17], [2.27, 8.57, 4.21], [7.16, 7.12, 10.48], [0.31, 2.06, 4.45], [1.0, 9.68, 2.0], [0.59, 4.91, 0.74], [0.02, 6.32, 8.86], [6.32, 2.94, 2.41], [5.15, 5.64, 1.7], [7.91, 8.34, 5.68], [10.66, 4.67, 3.24], [2.56, 6.86, 9.85], [4.17, 5.68, 3.92], [6.04, 8.37, 7.35], [2.06, 2.87, 10.26], [8.83, 0.59, 5.4], [6.67, 9.17, 1.07], [3.84, 0.91, 9.62], [4.72, 7.98, 9.74], [8.4, 0.76, 7.89], [7.67, 9.82, 9.38], [1.66, 0.94, 7.93], [0.63, 10.46, 5.64], [5.11, 3.39, 10.62], [7.87, 7.24, 7.85], [6.56, 1.0, 0.21], [10.19, 3.09, 9.36], [0.85, 4.3, 7.3], [5.51, 4.57, 6.42]], "Si": [[0.98, 7.34, 9.59], [10.31, 0.59, 4.68], [2.13, 4.9, 6.46], [9.49, 7.76, 5.46], [1.16, 5.18, 2.27], [8.31, 1.62, 6.51], [7.45, 10.36, 0.25], [10.11, 3.72, 7.9]]}}, "density": {"method": "The volume that VASP's r²SCAN+rVV10 gave after the learned potential's quench.", "known_error": "It was 4% from the measured density (root mean square) in 45 oxide glasses and dense films.", "g_per_cm3": 2.74}, "thermal_conductivity": {"method": "Calculated by the harmonic theory of Allen and Feldman, in r²SCAN+rVV10 without spin, by our plane-wave PAW DFT code. That relaxed the cell's atoms again at its volume, to 0.003 eV/Å, and found its force constants by perturbation theory, at 500 eV and Γ. They were interpolated to 4×4×4 wavevectors, with the long-ranged forces of the Born charges. A mode's diffusivity sums its couplings to the others by the heat flux, and we gave that sum's delta function a Gaussian's standard deviation of 1.5 meV, which is four spacings of the lower half of the modes. The modes have Bose–Einstein statistics, and the structure is frozen at every temperature. Anharmonicity, the long free paths of sound waves, any electrons' heat and a film's interfaces are left out.", "known_error": "It usually reads low, and it failed its check on films. For about 55 bulk oxide glasses at room temperature, it gave a median 0.8 of the measured value, and 0.65 to 1.1 for eight in ten. About a quarter of those were measured as diffusivities, which we multiplied by our own heat capacities. For 19 oxide and nitride films the median was 0.8 too, but that range was 0.5 to 1.6, and it predicted the changes between one laboratory's films no better than assuming none. In–Zn and In–Ga–Zn oxides read 0.45 to 0.75, and no oxide of Hf or Zr could be checked. Other temperatures are nearly unchecked, and the cold values can be much lower still, as Si₃N₄'s was at 100 K.", "cautions": ["Some of these results are doubtful; see the notes after them."], "at_300_k_w_per_m_k": 0.955, "along_x_y_and_z_at_300_k_w_per_m_k": [0.997, 0.935, 0.933], "by_temperature_w_per_m_k": {"100 K": 0.477, "150 K": 0.667, "200 K": 0.797, "250 K": 0.889, "300 K": 0.955, "400 K": 1.04, "500 K": 1.09, "600 K": 1.12}, "notes_on_the_results": {"cautions": ["In this cell, some interpolated modes away from Γ are imaginary, and are left out."]}}, "dielectric_response": {"method": "Perturbation theory in r²SCAN+rVV10 by our DFT code, on a shifted 2×2×2 mesh, with the ions' part from the harmonic modes at Γ. One soft mode can dominate that part in a cell.", "known_error": "These weren't themselves checked against measurements. In 356 oxide cells both constants were a median 2% above those of a method in VASP, whose static constant erred by about 25% against measured oxides. That one was 1.6 to 1.8 times too high for five of nine films with much La or Zr, and only 0.4 to 0.6 of the four highest measured constants, those of Nb₂O₅, SrTa₂O₆, LaLuO₃ and a bismuth borate.", "electronic_dielectric_constant": 2.6, "static_dielectric_constant": 7.89, "mean_born_charges_e": {"Al": 2.72, "B": 2.1, "Ca": 2.39, "O": -1.72, "Si": 3.08}}, "run_times": ["r²SCAN+rVV10 relaxation, perturbation theory with a field and Allen–Feldman sums in our DFT code (100 atoms): 442 s on 16 vCPUs (AMD EPYC)."]}